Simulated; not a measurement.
{"formula": "Hg3SnO2F6", "space_group": "P-3m1", "property": "spin–orbit splittings at the band edges", "method": {"name": "r²SCAN with spin–orbit coupling", "program": "dft", "known_error": "In our tests on 11 semiconductors with no atom heavier than tellurium, r²SCAN's split-off energies were typically 5% under the measured ones (in Carrier and Wei, arXiv:cond-mat/0403409), while its gaps are usually too narrow, and its spin splittings have had only one test against measurement (Sakano et al., arXiv:1205.3005)."}, "notes": ["The bands, and so the gap, were made self-consistent with spin–orbit coupling, with no atom moved.", "The crystal has an inversion, which with time reversal keeps every level twofold, so no band's spins are split.", "The remaining notes are on the crystal's structure and ground state.", "The gap of a halide in r²SCAN+rVV10 is typically 25 to 35% too narrow, by our tests."], "caution": "Some of these results are doubtful; see the notes after them.", "structure": {"cell": {"a": 6.842, "c": 5.15}, "sites": [["Hg", "3e", 0.5, 0, 0], ["Sn", "1b", 0, 0, 0.5], ["O", "2d", "1/3", "2/3", 0.1108], ["F", "6i", 0.1367, 0.8633, 0.7186]], "relaxed_in": "r²SCAN+rVV10", "starting_structure": "a calculated one from the Alexandria database"}, "values": {"r²SCAN_gap_without_the_coupling_eV": 2.26, "r²SCAN_gap_with_the_coupling_eV": 2.21, "valence_top_at": "A", "conduction_bottom_at": "Γ", "valence_spin_splitting_meV": 0, "valence_spin_splitting_coefficient_α_eV_Å": 0, "conduction_spin_splitting_meV": 0, "conduction_spin_splitting_coefficient_α_eV_Å": 0}, "ground_state": {"method": "r²SCAN+rVV10", "program": "dft", "energy_above_hull_meV_per_atom": 0, "magnetic_order": "none"}, "notes_on_the_results": {"notes": ["Without the coupling, the valence edge at A has three levels within 399 meV. With it, the second pair of levels there lies 295 meV lower than the first, and the third 576 meV lower. The closest fit to one threefold level has a split-off energy of 332 meV. That doesn't count as a value, since levels so far apart may be unrelated, and fit by chance.", "Without the coupling, the conduction edge isn't a threefold level that lies clear of the other bands, so it gets no split-off energy.", "The remaining notes are on the crystal's structure and ground state.", "The crystal's relaxation began in space group C2/m with 12 atoms in the primitive cell, and ended within 0.03 Å of the higher symmetry of space group P-3m1."]}, "run_times": {"this_property": ["r²SCAN single point, 2 runs (12 atoms): 13 s (48 k-points) and 28 s (192 k-points) on 4 vCPUs (Intel Xeon).", "r²SCAN single point with band energies (12 atoms, 48 k-points, bands at 100 k-points): 8 s on 16 vCPUs (Intel Xeon).", "r²SCAN single point with band energies (12 atoms, 48 k-points, bands at 25 k-points): 11 s on 4 vCPUs (Intel Xeon).", "r²SCAN+SOC single point with band energies (12 atoms, 48 k-points, with a search for the band edges over many further k-points): 20 s on 16 vCPUs (Intel Xeon).", "Together these used 11 vCPU-minutes."]}}